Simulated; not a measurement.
{"formula": "Mg2Co5SiB2", "space_group": "P4/mbm", "property": "optical response and colour of a metal", "method": {"name": "r²SCAN", "program": "dft", "known_error": "In our tests on 21 metals, its reflectance near 633 nm missed the measured one by 4 percentage points in the median, but by 19 to 28 in copper, TiN and AuAl₂, and in an earlier test by 38 in VN."}, "notes": ["The spectrum is that of independent particles, without local fields or spin–orbit coupling. The free electrons' damping isn't calculated, but taken as 0.1 eV. The transitions between bands are smeared by 0.1 eV, and their lifetimes, which would smooth peaks and dips, are left out.", "A reflectance is a flat surface's at normal incidence, and the colour is that of its mirror reflection in daylight. They and ε are means over polarisations. The film is free-standing and has that mean ε, and the sunlight is AM1.5G. The sphere is far smaller than the wavelength, and a value for a range is a mean over photon energy.", "The lowest plasmon is taken as the first energy at which ε₁ rises through zero with an ε₂ under 2, or under 5 if that zero is sharp. The strongest peak of energy loss can lie far higher. Over 8 eV ε₁ often grazes zero, so the plasmon can be many eV wide, and another zero could have counted. Its energy hasn't been tested against measurement."], "values": {"unscreened_plasma_energy_of_free_electrons_eV": 2.86, "least_unscreened_plasma_energy_over_polarisations_eV": 2.44, "polarisation_of_plasmon_and_onset": "along c", "lowest_plasmon_eV": 20.94, "interband_onset_eV": null, "reflectance_percent": {"450 nm": 44, "550 nm": 49, "633 nm": 49, "650 nm": 49}, "permittivity_at_633_nm": {"ε1": 2.0, "ε2": 17}, "interband_ε2": {"0.5 eV": 62, "0.75 eV": 29, "1 eV": 22, "1.25 eV": 25, "1.5 eV": 24, "2 eV": 17, "3 eV": 10, "5 eV": 7.5}, "colour_CIELAB": {"L*": 75, "a*": 0, "b*": 5, "C*": 5}, "sunlight_absorbed_by_an_opaque_piece_percent": 48, "daylight_through_a_10_nm_film_percent": 29, "width_of_hyperbolic_range_eV": 0.0, "absorption_of_a_small_sphere_in_water_um2_per_um3": {"400 to 700 nm": 18, "700 to 1350 nm": 5.7}, "mean_interband_ε2_from_800_to_2500_nm": 29}, "structure": {"cell": {"a": 8.645, "c": 2.72}, "sites": [["Mg", "4g", 0.1755, 0.6755, 0], ["Co", "2c", 0, 0.5, 0.5], ["Co", "8j", 0.0689, 0.2133, 0.5], ["Si", "2a", 0, 0, 0], ["B", "4g", 0.3768, 0.8768, 0]], "relaxed_in": "r²SCAN", "starting_structure": "a calculated one from the Alexandria database"}, "ground_state": {"method": "r²SCAN", "program": "dft", "energy_above_hull_meV_per_atom": 0, "magnetic_order": "none"}, "notes_on_the_results": {"notes": ["The free electrons' plasma energy is 2.86 eV (2.4 across c and 3.6 along c). The plasmon is given for light polarised along c, where the crystal conducts best. That polarisation's ε₁ first rises through zero at 1.00 eV, but with an ε₂ of 18 that is too damped to count as a plasmon. The lowest zero that is sharp, or has little loss, is the plasmon at 20.94 eV.", "Up to 8 eV, the mean ε₂ of the transitions between bands has a local peak of 10 at 5.9 eV. For light polarised along c, the ε₂ of the transitions between bands is already over 1 at 0.3 eV, the lowest energy that is looked at, so no onset is given. A clear window, in which it stays under 1 just above the plasmon, is looked for only where the plasmon lies under 5 eV.", "At 633 nm, depending on the polarisation, it reflects 49% across c and 51% along c, a contrast of 2 points.", "The absorption of a small sphere of it in water has no strong, clear peak between 0.5 and 5 eV, but rises to 41 μm² per μm³ by 5 eV. The sphere's plasmon needs ε₁ near −3.5 and a small ε₂.", "From 6.97 eV to 7.79 eV, ε₁ is negative for one polarisation and positive for another, and that is the widest of several such stretches. But to count as hyperbolic it has to be larger in size than ε₂ in both, and no such range is 0.05 eV wide. Within that stretch it comes nearest at 7.52 eV, where ε is −1.2 + 6.6i across c and 0.63 + 7.4i along c."]}, "run_times": {"this_property": ["r²SCAN single point with independent-particle optics (20 atoms, 288 k-points, 144-point k-mesh for the optics, 235 bands, k·p interpolation between the k-points): 3.0 min on 4 vCPUs (AMD EPYC)."]}}